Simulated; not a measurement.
{"formula": "La3ZnN", "space_group": "P4/mbm", "property": "Bader charges", "method": {"name": "r²SCAN+rVV10, with Bader's analysis of the density", "program": "our DFT code", "known_error": "In our tests on over 100 crystals, our DFT code's and VASP's mean charges of an element differed by 0.01 e in the median, and by about 0.3 e at most, in perchlorates, where our DFT code's match a calculation with all the electrons."}, "notes": ["Sites are numbered by element in the order of the structure's list, and are given only where an element's atoms differ by 0.05 e or more.", "A Bader charge is not an oxidation state: in a salt it's usually smaller, and in an alloy it also counts how the atoms share the space.", "Our own script averages the atoms' charges, and gives any maximum of the density on a bond between two like atoms of a non-metal or metalloid to those atoms.", "Electrons between the atoms, as in an electride, count as an atom's unless the density has a maximum there."], "caution": "The crystal's structure or ground state is in some doubt; see the notes after the results.", "structure": {"cell": {"a": 7.033, "c": 5.166}, "sites": [["La", "2a", 0, 0, 0], ["La", "4h", 0.1983, 0.6983, 0.5], ["Zn", "2d", 0, 0.5, 0], ["N", "2b", 0, 0, 0.5]], "relaxed_in": "r²SCAN+rVV10", "starting_structure": "a calculated one from the Alexandria database"}, "values": {"mean_charges_e": {"La": 1.16, "Zn": -1.64, "N": -1.84}, "charges_of_unlike_sites_e": {"La1": 1.23, "La2": 1.13}, "mean_basin_volumes_Å3": {"La": 25.9, "Zn": 35.1, "N": 14.9}}, "ground_state": {"method": "r²SCAN+rVV10", "program": "our DFT code", "energy_above_hull_meV_per_atom": 38, "magnetic_order": "none"}, "notes_on_the_results": {"notes": ["The remaining notes are on the crystal's structure and ground state.", "The crystal lies 38 meV per atom above another structure of this formula, one from OQMD in space group Pnma."]}, "run_times": {"this_property": ["Our DFT code, r²SCAN+rVV10 single point with Bader charges (10 atoms, 350 k-points): 41 s on 4 vCPUs (Intel Xeon)."]}}